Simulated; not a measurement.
{"formula": "Nb3Ru4Ga", "space_group": "R-3m", "property": "Mössbauer parameters", "of": {"nucleus": "99Ru"}, "method": {"name": "r²SCAN", "program": "dft", "known_error": "In our tests its isomer shifts missed 11 measured ones by 0.06 mm/s on average, of a range of 1.9."}, "notes": ["The parameters are for atoms at rest. Velocities are for the γ ray of 89.4 keV. The coupling is eQVzz, for the excited level's tabulated quadrupole moment Q of +231 mb (Stone, IAEA, INDC(NDS)-0833, 2021). A site's number counts its element's sites in the structure's order.", "The hyperfine field rests on the calculated magnetic order, leaves out its orbital and dipolar parts, which can be as large, and isn't given as a value. In our tests on two oxides, with parallel spins, it was 0.9 and 2.9 times the measured one.", "The isomer shift is against Ru metal, from the density at the nucleus by a straight line that is fitted to the measured shifts of 11 sites. Four of those are complex ions, which we calculated in salts of our own choice. We haven't compared this nucleus's calculated couplings with measured ones.", "The gradients are those of the magnetic state, whose order, uneven filling of the orbitals or slight distortion can give a site a gradient or an asymmetry that the structure's symmetry forbids."], "caution": "The crystal's structure or ground state is in some doubt; see the notes after the results.", "structure": {"cell": {"a": 4.384, "c": 21.855}, "sites": [["Nb", "3a", 0, 0, 0], ["Nb", "6c", 0, 0, 0.248], ["Ru", "6c", 0, 0, 0.1259], ["Ru", "6c", 0, 0, 0.378], ["Ga", "3b", 0, 0, 0.5]], "relaxed_in": "r²SCAN", "starting_structure": "a calculated one from the Alexandria database"}, "values": {"sites": {"Ru1": {"isomer_shift_mm_per_s": -0.27, "quadrupole_coupling_mm_per_s": 0.02, "Vzz_1e21_V_per_m2": 0.28, "asymmetry": 0, "Vzz_axis": "along c (towards a neighbouring Nb)", "contact_hyperfine_field_T": null}, "Ru2": {"isomer_shift_mm_per_s": -0.08, "quadrupole_coupling_mm_per_s": -0.25, "Vzz_1e21_V_per_m2": -3.24, "asymmetry": 0, "Vzz_axis": "along c (along its bonds to Ga and Nb)", "contact_hyperfine_field_T": null}}, "mean_isomer_shift_mm_per_s": -0.18}, "ground_state": {"method": "r²SCAN", "program": "dft", "energy_above_hull_meV_per_atom": 55, "magnetic_order": "ferromagnetic", "kind_of_order_is_decided_in_this_method": false}, "notes_on_the_results": {"notes": ["At Ru1 the calculation gives a contact hyperfine field of −1.7 T, counted as positive along the crystal's net spin moment.", "At Ru2 the calculation gives a contact hyperfine field of −2.4 T, counted as positive along the crystal's net spin moment.", "By Löwdin's projections, Ru1's d orbitals hold 7.38 electrons, and dxy + dx²−y² − (dxz + dyz)/2 − dz² is +0.02, with z along the axis of Vzz; Ru2's d orbitals hold 7.32 electrons, and dxy + dx²−y² − (dxz + dyz)/2 − dz² is −0.07, with z along the axis of Vzz. These counts move charge from anions to cations, so they compare only between sites with like neighbours, and to about 0.03 electron. A positive imbalance makes Vzz more positive, but uneven p orbitals, which aren't counted, often outweigh it.", "The remaining notes are on the crystal's structure and ground state.", "The magnetic order is undecided, since the lowest states are too close to rank with confidence. DFT often gives a metal weak moments that the real one lacks, so this one's may not be real."]}, "run_times": {"this_property": ["r²SCAN single point with electric field gradients, 2 runs (8 atoms, spin-polarised): 45 s (1,728 k-points) and 97 s (4,000 k-points) on 16 vCPUs (AMD EPYC).", "r²SCAN single point (8 atoms, 864 k-points, spin-polarised): 17 s on 16 vCPUs (AMD EPYC).", "Together these used 42 vCPU-minutes."]}}